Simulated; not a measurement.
{"formula": "YbNbO4", "space_group": "C2/c", "property": "infrared spectrum", "method": {"name": "r²SCAN, from the harmonic vibrations at Γ and the Born charges, with those charges from Berry phases, and with the electronic permittivity in HSE06", "program": "dft", "known_error": "In our tests of r²SCAN on 200 measured infrared and Raman lines of 41 crystals, half of the frequencies were within 1.6% and nine in ten within 7%, soft ones worst, but no intensity was compared with a measurement; none of those tests was on a magnet."}, "notes": ["In our tests HSE06's electronic permittivity was 5% below the measured one in MnO, and 7 to 25% below PBEsol+U's in four oxides.", "By symmetry, the optical modes are 8Ag + 10Bg, seen in Raman spectra alone; and 7Au + 8Bu, seen in infrared spectra alone.", "Only a few kinds of bond are examined in naming a mode's motion, so it may also stretch others.", "The lines are at their harmonic, transverse frequencies. Stability away from Γ wasn't calculated. Intensities are areas, averaged over directions and for a mole of the formula as it's written. A relative one has the largest as 100, and is null where symmetry forbids the line. Brackets give the direction of the field that is absorbed. Only the main shares of the kinetic energy are given.", "The values leave out spin–orbit coupling.", "The remaining notes are on the crystal's structure and ground state.", "r²SCAN binds trivalent Yb too weakly, by about 0.6 eV for each Yb atom beyond its usual error, and divalent YbCl₂ by 0.4, in our tests against measurement. It also puts Yb's filled 4f levels too high, which narrows the gap of a compound of divalent Yb or closes it.", "Beside the open 4f shell of trivalent Ce, Eu or Yb, the gap in r²SCAN usually opens at the 4f levels, and was 4 to 8 times too narrow in our tests on five oxides.", "With spin–orbit coupling a gap in r²SCAN is usually too narrow, so it needn't be nearer the real one than the gap without.", "r²SCAN can choose the wrong magnetic order, or give one to a crystal that really has none."], "caution": "Some of these results are doubtful; see the notes after them.", "structure": {"cell": {"a": 7.029, "b": 10.821, "c": 5.065, "beta": 132.15}, "sites": [["Yb", "4e", 0, 0.1279, 0.25], ["Nb", "4e", 0, 0.6099, 0.25], ["O", "8f", 0.1652, 0.2871, 0.6652], ["O", "8f", 0.2485, 0.4685, 0.2053]], "relaxed_in": "r²SCAN", "starting_structure": "a calculated one from the Materials Project"}, "values": {"infrared_active_lines": 15, "strongest_line_cm-1": 570, "its_intensity_km_per_mol": 1606, "total_intensity_km_per_mol": 6725, "highest_polar_longitudinal_frequency_cm-1": 856, "lines": [{"frequency_cm-1": 118, "symmetry": "Ag", "relative_intensity": null, "raman_active": true, "kinetic_energy": "Yb 60%, Nb 30%"}, {"frequency_cm-1": 118, "symmetry": "Bg", "relative_intensity": null, "raman_active": true, "kinetic_energy": "Yb 86%"}, {"frequency_cm-1": 126, "symmetry": "Bg", "relative_intensity": null, "raman_active": true, "kinetic_energy": "Yb 93%"}, {"frequency_cm-1": 146, "symmetry": "Au (∥ b)", "relative_intensity": 0, "raman_active": false, "kinetic_energy": "Nb 50%, Yb 39%"}, {"frequency_cm-1": 159, "symmetry": "Bu (⊥ b)", "relative_intensity": 27, "raman_active": false, "kinetic_energy": "O 84%", "motion": "bends NbO₄ groups"}, {"frequency_cm-1": 167, "symmetry": "Bu (⊥ b)", "relative_intensity": 17, "raman_active": false, "kinetic_energy": "O 88%", "motion": "bends NbO₄ groups"}, {"frequency_cm-1": 179, "symmetry": "Ag", "relative_intensity": null, "raman_active": true, "kinetic_energy": "Yb 39%, Nb 33%, O 28%"}, {"frequency_cm-1": 185, "symmetry": "Bu (⊥ b)", "relative_intensity": 8, "raman_active": false, "kinetic_energy": "Yb 44%, Nb 36%, O 20%"}, {"frequency_cm-1": 194, "symmetry": "Bg", "relative_intensity": null, "raman_active": true, "kinetic_energy": "Nb 68%, O 19%", "motion": "shifts NbO₄ groups"}, {"frequency_cm-1": 194, "symmetry": "Bu (⊥ b)", "relative_intensity": 11, "raman_active": false, "kinetic_energy": "Yb 43%, Nb 35%, O 22%"}, {"frequency_cm-1": 224, "symmetry": "Bg", "relative_intensity": null, "raman_active": true, "kinetic_energy": "Nb 66%, O 29%", "motion": "shifts NbO₄ groups"}, {"frequency_cm-1": 236, "symmetry": "Au (∥ b)", "relative_intensity": 28, "raman_active": false, "kinetic_energy": "O 90%", "motion": "bends NbO₄ groups"}, {"frequency_cm-1": 244, "symmetry": "Ag", "relative_intensity": null, "raman_active": true, "kinetic_energy": "O 99%", "motion": "turns NbO₄ groups"}, {"frequency_cm-1": 288, "symmetry": "Au (∥ b)", "relative_intensity": 1, "raman_active": false, "kinetic_energy": "O 100%", "motion": "turns NbO₄ groups"}, {"frequency_cm-1": 324, "symmetry": "Ag", "relative_intensity": null, "raman_active": true, "kinetic_energy": "O 99%", "motion": "bends NbO₄ groups"}, {"frequency_cm-1": 338, "symmetry": "Bu (⊥ b)", "relative_intensity": 20, "raman_active": false, "kinetic_energy": "O 96%", "motion": "turns NbO₄ groups"}, {"frequency_cm-1": 338, "symmetry": "Ag", "relative_intensity": null, "raman_active": true, "kinetic_energy": "O 83%, Nb 17%", "motion": "bends NbO₄ groups"}, {"frequency_cm-1": 340, "symmetry": "Bg", "relative_intensity": null, "raman_active": true, "kinetic_energy": "O 93%", "motion": "turns NbO₄ groups"}, {"frequency_cm-1": 382, "symmetry": "Bu (⊥ b)", "relative_intensity": 18, "raman_active": false, "kinetic_energy": "O 95%", "motion": "turns NbO₄ groups"}, {"frequency_cm-1": 386, "symmetry": "Bg", "relative_intensity": null, "raman_active": true, "kinetic_energy": "O 83%, Nb 16%", "motion": "turns NbO₄ groups"}, {"frequency_cm-1": 427, "symmetry": "Bg", "relative_intensity": null, "raman_active": true, "kinetic_energy": "O 97%", "motion": "bends NbO₄ groups"}, {"frequency_cm-1": 441, "symmetry": "Bg", "relative_intensity": null, "raman_active": true, "kinetic_energy": "O 100%", "motion": "stretches Yb–O"}, {"frequency_cm-1": 450, "symmetry": "Au (∥ b)", "relative_intensity": 34, "raman_active": false, "kinetic_energy": "O 90%", "motion": "bends NbO₄ groups"}, {"frequency_cm-1": 471, "symmetry": "Ag", "relative_intensity": null, "raman_active": true, "kinetic_energy": "O 99%", "motion": "bends NbO₄ groups"}, {"frequency_cm-1": 540, "symmetry": "Au (∥ b)", "relative_intensity": 5, "raman_active": false, "kinetic_energy": "O 98%", "motion": "bends NbO₄ groups"}, {"frequency_cm-1": 570, "symmetry": "Bu (⊥ b)", "relative_intensity": 100, "raman_active": false, "kinetic_energy": "O 75%, Nb 24%", "motion": "stretches Nb–O antisymmetrically"}, {"frequency_cm-1": 620, "symmetry": "Au (∥ b)", "relative_intensity": 49, "raman_active": false, "kinetic_energy": "O 92%", "motion": "stretches Nb–O antisymmetrically"}, {"frequency_cm-1": 645, "symmetry": "Bu (⊥ b)", "relative_intensity": 95, "raman_active": false, "kinetic_energy": "O 82%, Nb 18%", "motion": "stretches Nb–O antisymmetrically"}, {"frequency_cm-1": 662, "symmetry": "Bg", "relative_intensity": null, "raman_active": true, "kinetic_energy": "O 90%", "motion": "stretches Nb–O antisymmetrically"}, {"frequency_cm-1": 682, "symmetry": "Ag", "relative_intensity": null, "raman_active": true, "kinetic_energy": "O 88%", "motion": "stretches Nb–O antisymmetrically"}, {"frequency_cm-1": 698, "symmetry": "Bg", "relative_intensity": null, "raman_active": true, "kinetic_energy": "O 86%", "motion": "stretches Nb–O antisymmetrically"}, {"frequency_cm-1": 786, "symmetry": "Au (∥ b)", "relative_intensity": 5, "raman_active": false, "kinetic_energy": "O 99%", "motion": "stretches Nb–O symmetrically"}, {"frequency_cm-1": 803, "symmetry": "Ag", "relative_intensity": null, "raman_active": true, "kinetic_energy": "O 96%", "motion": "stretches Nb–O"}]}, "ground_state": {"method": "r²SCAN", "program": "dft", "energy_above_hull_meV_per_atom": 0, "magnetic_order": "ferromagnetic", "kind_of_order_is_decided_in_this_method": false}, "notes_on_the_results": {"notes": ["The second strongest line, at 645 cm⁻¹, is 95% as strong as the strongest, so a small error could make them change places.", "The Born charges, as means over directions and each element's atoms, are 4.19 for Yb, 5.73 for Nb and −2.48 for O. A line's dipole needn't follow from the mean Born charges, since their principal values run from −4.18 to −1.36 for O.", "The remaining notes are on the crystal's structure and ground state.", "The magnetic order is undecided, since the lowest states are too close to rank with confidence.", "The gap depends on the order: in r²SCAN and on the same k-points, another state, with opposed spins and no net moment, has a gap that is 0.10 eV wider."]}, "run_times": {"this_property": ["r²SCAN finite-difference Γ-point phonons with their ground state (12 atoms, 144 k-points, spin-polarised): 9.7 min on 16 vCPUs (AMD EPYC).", "r²SCAN single point with Berry-phase polarisation, 19 runs (12 atoms, 8×8×8 k-mesh, spin-polarised): 94 s to 4.9 min each on 16 vCPUs (AMD EPYC), summing to 72 min.", "HSE06 single point (12 atoms, 60 k-points, spin-polarised): 4.3 min on 16 vCPUs (AMD EPYC).", "HSE06 DFPT permittivity and Born charges with their ground state (12 atoms, 60 k-points, spin-polarised): 22 min on 32 vCPUs (AMD EPYC).", "Together these used 35 vCPU-hours."]}}